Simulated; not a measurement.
{"formula": "CsLiFeCl4", "space_group": "P-1", "property": "magnetic ground state among collinear orders", "method": {"name": "r²SCAN+U+rVV10 (U = 2.5 eV on Fe)", "program": "dft", "known_error": "On oxides and halides with a U in our tests, it told rightly whether a magnet has a net moment or is an antiferromagnet in 158 of 184, missed measured ordered moments by 0.3 μB on average, and gave an order to 10 of 11 that really have none. Its competing phases and elements may have used any of our builds. Put on one zero, their energies agreed within 0.13 meV per atom in nine of ten, but about one magnetic run in fifty ended in another state."}, "notes": ["The moments are spins alone, and a site's is that within a sphere whose radius is about 0.4 of its atom's shortest bond.", "A label such as Cl1 counts that element's sites, in the structure's order.", "In our tests on five chlorides and bromides, the gap in r²SCAN with a U was up to 1.5 eV too narrow.", "With a U, an order of the d orbitals can distort a crystal far more than it really does."], "caution": "Some of these results are doubtful; see the notes after them.", "structure": {"cell": {"a": 6.328, "b": 7.161, "c": 8.618, "alpha": 106.1, "beta": 109.72, "gamma": 91.5}, "sites": [["Cs", "2i", 0.1361, 0.1865, 0.4033], ["Li", "2i", 0.418, 0.1725, 0.059], ["Fe", "2i", 0.2969, 0.6074, 0.115], ["Cl", "2i", 0.0668, 0.2671, 0.0079], ["Cl", "2i", 0.2799, 0.6692, 0.3909], ["Cl", "2i", 0.3323, 0.5427, 0.8202], ["Cl", "2i", 0.4728, 0.0567, 0.7979]], "relaxed_in": "r²SCAN+U+rVV10 (U = 2.5 eV on Fe)", "starting_structure": "a calculated one from the Alexandria database"}, "values": {"magnetic_order": "antiferromagnetic", "kind_of_order_is_decided_in_this_method": false, "net_moment_μB_per_formula_unit": 0.0, "site_moments_μB": {"Fe": [3.55, -3.55], "Cl1": [0.05, -0.05], "Cl2": [0.05, -0.05], "Cl3": [0.05, -0.05]}, "list_of_orders": [{"order": "the ground state's order (spins opposed in none of the Fe–Fe pairs at 3.66 Å, none at 3.85 Å, all at 6.88 Å and all at 7.02 Å)", "energy_meV_per_magnetic_atom": -0.4}, {"order": "spins opposed in none of the Fe–Fe pairs at 3.66 Å, none at 3.85 Å, none at 6.88 Å and all at 7.02 Å", "energy_meV_per_magnetic_atom": -0.4}, {"order": "spins opposed in none of the Fe–Fe pairs at 3.66 Å, none at 3.85 Å, all at 6.88 Å and none at 7.02 Å", "energy_meV_per_magnetic_atom": -0.3}, {"order": "spins opposed in none of the Fe–Fe pairs at 3.66 Å, all at 3.85 Å, none at 6.88 Å and all at 7.02 Å", "energy_meV_per_magnetic_atom": -0.1}, {"order": "parallel spins", "energy_meV_per_magnetic_atom": 0}, {"order": "spins opposed in all of the Fe–Fe pairs at 3.66 Å, none at 3.85 Å, all at 6.88 Å and all at 7.02 Å", "energy_meV_per_magnetic_atom": 1.0}]}, "ground_state": {"method": "r²SCAN+U+rVV10", "program": "dft", "energy_above_hull_meV_per_atom": 50}, "notes_on_the_results": {"notes": ["By their coarse meshes of k-points, the list's energies can be several meV off.", "The crystal's relaxation began in space group P2_1/m with 14 atoms in the primitive cell, and didn't keep that symmetry.", "The magnetic order is undecided, since the lowest states are too close to rank with confidence. One of them has a net moment of 4.0 μB per formula unit, and the values are for another. Spins are parallel out to 6.33 Å, and opposed in all of the Fe–Fe pairs at 6.88 Å and in all at 7.02 Å. The spins form (001) layers 1.8 to 6.0 Å apart, two up and two down.", "This is the lowest state found from 22 collinear starts. The list's distances and energies, per Fe, are from rougher runs with fewer k-points, on the structure relaxed from parallel spins. With the full k-points, and relaxed only where that promised a gain, this state lies 0.4 meV per Fe below parallel spins. Relaxing this order promised next to no gain, so its structure is the one to which the parallel start relaxed. In the rougher runs, an opposed order at +1.5 meV per Fe has a gap in r²SCAN+U+rVV10 that is 0.13 eV wider than parallel spins'. The list leaves out further states, from 0.0 up.", "The electrons with a U may settle in several states, and this is the lowest that a search found in this cell. The orbitals with a U have less symmetry than the starting structure, and the atoms were free to follow."]}}